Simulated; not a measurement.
{"formula": "NaBF4", "space_group": "Cmcm", "property": "the cohesive energy, and the share of it that comes from correlation", "method": {"name": "AFQMC on cohesion, starting from the crystal as relaxed in r²SCAN", "program": "Our DFT code; VASP 6.6.1", "as_run": ["Our DFT code calculated the energy by auxiliary-field quantum Monte Carlo (AFQMC) for the structure that r²SCAN relaxed, in a supercell of 12 atoms at one k-point, with a basis made from PBEsol's orbitals. VASP carried it to the infinite crystal by the random-phase approximation (RPA) on Hartree–Fock orbitals."], "by_quantity": ["cohesive energy: AFQMC"], "in_general": "Auxiliary-field quantum Monte Carlo (AFQMC), without a constraint, in a supercell of up to 168 electrons, carried to the infinite crystal by Hartree–Fock and the random-phase approximation (RPA). It leaves out vibrations and spin–orbit coupling. Our DFT code does the random walk, with harder atomic datasets than a ground state's, at their own cutoff. VASP gives Hartree–Fock and the RPA. Our own scripts choose the supercells, extrapolate in the basis and the k-mesh, and add the parts.", "caveats": ["The error is judged from tests against measurements, the walk's noise and the supercell's shape."]}, "notes": ["Our DFT code calculated the energy by auxiliary-field quantum Monte Carlo (AFQMC) for the structure that r²SCAN relaxed, in a supercell of 12 atoms at one k-point, with a basis made from PBEsol's orbitals. VASP carried it to the infinite crystal by the random-phase approximation (RPA) on Hartree–Fock orbitals."], "caution": "Some of these results are doubtful; see the notes after them.", "values": {"cohesive_energy_by_AFQMC_in_eV_per_atom": 4.93, "correction_by_AFQMC_to_the_cohesive_energy_in_eV_per_atom": -0.05, "share_of_the_cohesive_energy_that_comes_from_correlation_in_%": 23}, "structure": {"cell": {"a": 6.772, "b": 6.082, "c": 6.77}, "sites": [["Na", "4c", 0, 0.1481, 0.25], ["B", "4c", 0, 0.6515, 0.25], ["F", "8f", 0, 0.213, 0.5824], ["F", "8g", 0.1679, 0.5174, 0.25]], "relaxed_in": "r²SCAN", "starting_structure": "a measured one from the Crystallography Open Database"}, "notes_on_the_results": {"notes": ["Cohesive energy by AFQMC: 4.93 ± 0.09 eV per atom, from free atoms that are calculated in the same way, without zero-point motion.", "r²SCAN itself gives 4.98 eV per atom, so the correction by AFQMC is −0.05 ± 0.09.", "That correction is no more than its error, so it doesn't settle whether the two methods disagree.", "On the same structure, Hartree–Fock gives 3.77 eV per atom, and with the RPA's correlation on its orbitals it gives 4.74. The walk adds 0.19 to that, since at a complete basis the RPA overstates the free atoms' correlation more than the crystal's. So correlation gives 23 ± 1% of the cohesive energy.", "The error is judged from tests against measurements, the walk's noise and the supercell's shape. Much of it cancels between two forms of one formula, whose corrections have differed by about 0.02 eV per atom in our runs. The walk had 247 orbitals, and was carried to a complete basis by walking with more for each electron in the same cell. The last part of that way is by a rule that we fitted on smaller crystals and free atoms. It adds 0.43 eV per atom to the walk's correction of the crystal's energy by the RPA, which the free atoms' calculated part largely cancels."], "on_the_method": {"uncertainty_of_the_calculation": {"cohesive energy": "0.09 eV per atom"}}}, "run_times": {"this_calculation": ["Our DFT code, PBEsol ground state (12 atoms, 18 k-points): 3 s on 4 vCPUs (Intel Xeon).", "Our DFT code, free-projection AFQMC energy with its PBEsol orbitals (12 atoms, 1 k-point, 76 correlated electrons, 247 orbitals, statistical error of 0.6 meV per atom): 7.9 min on 32 vCPUs (AMD EPYC).", "Our DFT code, free-projection AFQMC energy with its PBEsol orbitals (12 atoms, 1 k-point, 76 correlated electrons, 456 orbitals, statistical error of 0.7 meV per atom): 40 min on 60 vCPUs (AMD EPYC)."]}}